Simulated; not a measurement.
{"formula": "PtOF2", "space_group": "Pca2_1", "property": "spin–orbit splittings at the band edges", "method": {"name": "r²SCAN with spin–orbit coupling", "program": "dft", "known_error": "In our tests on 11 semiconductors with no atom heavier than tellurium, r²SCAN's split-off energies were typically 5% under the measured ones (in Carrier and Wei, arXiv:cond-mat/0403409), while its gaps are usually too narrow, and its spin splittings have had only one test against measurement (Sakano et al., arXiv:1205.3005)."}, "notes": ["The bands, and so the gap, were made self-consistent with spin–orbit coupling, with no atom moved.", "Coordinates of k are in the reciprocal axes of the conventional cell.", "The remaining notes are on the crystal's structure and ground state.", "With spin–orbit coupling a gap in r²SCAN+rVV10 is usually too narrow, so it needn't be nearer the real one than the gap without."], "caution": "Some of these results are doubtful; see the notes after them.", "values": {"r²SCAN_gap_without_the_coupling_eV": 1.03, "r²SCAN_gap_with_the_coupling_eV": 0.84, "valence_top_at": "near k = (0.5, 0.5, 0.42)", "conduction_bottom_at": "near k = (0.02, 0, 0)", "valence_spin_splitting_meV": 57, "valence_spin_splitting_coefficient_α_eV_Å": 0.28, "conduction_spin_splitting_meV": 7, "conduction_spin_splitting_coefficient_α_eV_Å": 0.13}, "structure": {"cell": {"a": 4.895, "b": 7.478, "c": 4.938}, "sites": [["Pt", "4a", 0.007, 0.1625, 0], ["O", "4a", 0.1461, 0.0721, 0.3508], ["F", "4a", 0.1541, 0.3816, 0.1218], ["F", "4a", 0.1644, 0.7339, 0.1675]], "relaxed_in": "r²SCAN+rVV10", "starting_structure": "a calculated one from the Open Quantum Materials Database"}, "ground_state": {"method": "r²SCAN+rVV10", "program": "dft", "energy_above_hull_meV_per_atom": 40, "magnetic_order": "none"}, "notes_on_the_results": {"notes": ["r²SCAN's gap with the coupling, 0.84 eV, is well under HSE06's with spin–orbit coupling, 2.24, which can make the spin splittings many times too large.", "Without the coupling, the conduction edge at Γ has three levels within 381 meV. With it, the second pair of levels there lies 225 meV higher than the first, and the third 460 meV higher. The closest fit to one threefold level has a split-off energy of 232 meV. That doesn't count as a value, since levels so far apart may be unrelated, and fit by chance.", "Without the coupling, the valence edge isn't a threefold level that lies clear of the other bands, so it gets no split-off energy.", "Spins at the valence edge: the band's two branches lie 57 meV apart. The edge lies 0.106 Å⁻¹ from the zone-boundary point k = (0.5, 0.5, 0.5), where time reversal makes them meet, and 15 meV higher than the band there. Near that point they part by 2αk, with a linear coefficient α of 0.28 eV Å along [0 0 1] and next to nothing across it. The two branches carry next to no spin.", "Spins at the conduction edge: the band's two branches lie 6.8 meV apart. The edge lies 0.027 Å⁻¹ from Γ, where time reversal makes them meet, and 1.6 meV lower than the band there. Near Γ they part by 2αk, with a linear coefficient α of 0.13 eV Å along [1 0 0], 0.06 along [0 1 0], and next to nothing at right angles to both. The spins turn the opposite way to k as k goes round the point, in Dresselhaus's pattern. Their component along any one axis makes up at most 60% of their squared length, with each direction of k weighted by its splitting squared. Rashba's pattern makes up 1% of the spins' squared length, with the same weights.", "The remaining notes are on the crystal's structure and ground state.", "In our tests on compounds of Rh, Ir, Pd, Pt or Au with oxygen or a halogen, so narrow a gap in r²SCAN+rVV10 was typically 45 to 65% narrower than HSE06's, which may itself be too wide."]}, "run_times": {"this_property": ["r²SCAN single point, 2 runs (16 atoms): 10 s (75 k-points) and 19 s (216 k-points) on 4 vCPUs (AMD EPYC).", "r²SCAN single point with band energies (16 atoms, 75 k-points, bands at 95 k-points): 14 s on 16 vCPUs (AMD EPYC).", "r²SCAN single point with band energies (16 atoms, 75 k-points, bands at 28 k-points): 15 s on 4 vCPUs (AMD EPYC).", "r²SCAN+SOC single point with band energies (16 atoms, 75 k-points, with a search for the band edges over many further k-points): 2.2 min on 16 vCPUs (AMD EPYC).", "Together these used 42 vCPU-minutes."]}}